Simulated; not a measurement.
{"formula": "Bi4O4Se3", "space_group": "Amm2", "property": "electronic permittivity and Born charges", "method": {"name": "HSE06 perturbation theory, with the ions held, on the structure from r²SCAN", "program": "dft", "known_error": "In our tests of HSE06 on 19 crystals without moments, the electronic permittivity was typically 2% from the measured one, and at worst 35% too low."}, "notes": ["Those differ slightly, which adds to the error of any difference between the runs, and can by itself fail a check.", "The remaining notes are on the crystal's structure and ground state.", "The ground state's two gaps alone don't show whether spin–orbit coupling has inverted the bands.", "Without spin–orbit coupling, the gap in r²SCAN of a compound of Pb, Bi or Po can be far wider than the real one, as it is in PbTe and Bi₂Te₃.", "With spin–orbit coupling a gap in r²SCAN is usually too narrow, unless the bands are inverted, so it needn't be nearer the real one than the gap without."], "caution": "Some of these results are doubtful; see the notes after them.", "values": {"electronic_permittivity": null, "refractive_index": null, "principal_refractive_indices": null, "birefringence": null, "reflectance_below_the_gap": null, "electronic_polarisability_Å3_per_formula_unit": null, "electronic_permittivity_tensor": null, "born_charges_e": null}, "structure": {"cell": {"a": 8.379, "b": 3.923, "c": 13.282}, "sites": [["Bi", "2a", 0, 0, 0], ["Bi", "2b", 0.5, 0, 0.0165], ["Bi", "4c", 0.2324, 0, 0.6879], ["O", "2a", 0, 0, 0.5824], ["O", "2b", 0.5, 0, 0.612], ["O", "4c", 0.2402, 0, 0.0848], ["Se", "2a", 0, 0, 0.2969], ["Se", "4c", 0.3542, 0, 0.3516]], "relaxed_in": "r²SCAN", "starting_structure": "a calculated one, made by putting other elements into a structure from the Materials Project or the Crystallography Open Database and relaxing it with the learned potential PET-OMat"}, "ground_state": {"method": "r²SCAN", "program": "dft", "energy_above_hull_meV_per_atom": 49, "magnetic_order": "none"}, "notes_on_the_results": {"notes": ["The numbers that follow are only as calculated, and are too unsure to count as results. The response to a field didn't converge with the k-points of our usual mesh, nor with those of a finer one.", "Electronic permittivity ε∞, with the ions held: 12.66 along a, 9.96 along b and 8.24 along c, with a mean of 10.29. Well below the gap and above the vibrations, the mean gives a refractive index of 3.208, and the birefringence is 0.687.", "Born charges in e, as means over directions, with their range over an element's sites: Bi +5.06 to +5.97, O −3.99 to −3.70, Se −4.07 to −1.72.", "Where the gap without exact exchange is narrow or closed, as it is here, HSE06's electronic permittivity can be far off.", "Spin–orbit coupling more than halves the gap in r²SCAN, so these values, which leave it out, may be far off.", "The structure's stability wasn't tested in HSE06. In r²SCAN a vibration at Γ is imaginary, at 24i cm⁻¹."]}, "run_times": {"this_property": ["HSE06 single point (11 atoms, 40 k-points): 35 s on 16 vCPUs (Intel Xeon).", "HSE06 DFPT permittivity and Born charges with their ground state (11 atoms, 40 k-points): 15 min on 16 vCPUs (AMD EPYC).", "HSE06 DFPT permittivity and Born charges with their ground state (11 atoms, 144 k-points): 30 min on 32 vCPUs (AMD EPYC).", "r²SCAN DFPT permittivity and Born charges with their ground state (11 atoms, 40 k-points): 72 s on 16 vCPUs (AMD EPYC).", "r²SCAN DFPT permittivity and Born charges with their ground state, 2 runs (11 atoms): 44 s (120 k-points, further k-points of its own for the field's response) and 57 s (144 k-points) on 16 vCPUs (AMD EPYC).", "Together these used 21 vCPU-hours."]}}